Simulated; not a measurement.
{"formula": "Ag3CuCl8", "space_group": "C2/m", "property": "relaxed structure and formation energy", "method": {"name": "r²SCAN+rVV10", "program": "dft", "known_error": "On layered crystals in our tests, it missed measured formation enthalpies by 0.08 eV per atom and volumes by 1.9% on average. Its competing phases and elements may have used any of our builds. Put on one zero, their energies agreed within 0.13 meV per atom in nine of ten, but about one magnetic run in fifty ended in another state."}, "notes": ["The hull is built from a list of measured and predicted phases of these elements, in the same method. Most of those were relaxed by a learned potential and then loosely by DFT, which in a few left the potential's cell as it was.", "In our tests the cohesive energies of 22 transition metals missed by 0.4 eV per atom on average, and a compound carries its elements' errors in proportion.", "A label such as Ag1 counts that element's sites, in the structure's order.", "The formation energy is relative to fcc Ag, fcc Cu and Cl₂ molecules.", "Our list of phases has no other structure of this formula, so none was compared.", "r²SCAN binds monovalent Cu in halides too weakly against divalent Cu and the metal, by 0.3 to 0.5 eV for each Cu atom in our tests against measurement. So it makes the real CuCl, CuBr and CuI unstable, and halides with less Cu too stable.", "A non-collinear magnetic order, of which none was calculated, may be lower.", "Its gap is called direct or indirect in the zone of the magnetic cell, which is twice as large as the crystal's primitive cell and folds its bands.", "Without a U, the gap in r²SCAN+rVV10 of a compound with moments on an open d shell can be several times too narrow.", "r²SCAN+rVV10 can choose the wrong magnetic order, or give one to a crystal that really has none."], "values": {"formation_energy_eV_per_atom": -0.625, "energy_above_hull_meV_per_atom": 8, "cohesive_energy_eV_per_atom": 2.64, "band_gap_eV": 0.48, "gap_is_direct": false, "least_direct_gap_eV": 0.51, "density_g_per_cm3": 3.98, "volume_Å3_per_atom": 23.33, "magnetic_order": "antiferromagnetic", "kind_of_order_is_decided_in_this_method": true, "net_moment_μB_per_formula_unit": 0.0, "dimensions_of_bonding": 2, "is_polar": false, "nearest_neighbours_Å": {"Cu–Cl": 2.28, "Ag–Cl": 2.45}, "neighbours": {"Ag1": "6 Cl (4 at 2.47 and 2 at 3.00 Å) [AgCl₆ octahedron, uneven bonds, angles 81 to 99°]", "Ag2": "6 Cl (4 at 2.45 and 2 at 3.05 Å) [AgCl₆ octahedron, uneven bonds, angles 85 to 95°]", "Cu": "6 Cl (4 at 2.28 and 2 at 3.00 Å)", "Cl1": "3 Ag (2 at 2.45 and 1 at 3.00 Å, the nearest two 91° apart)", "Cl2": "2 Ag at 2.45 Å (91° apart) and 1 Cu at 3.00 Å", "Cl3": "1 Cu at 2.28 Å and 2 Ag at 2.47 and 3.05 Å"}, "shortest_distances_of_other_pairs_Å": {"Ag–Ag": 3.49, "Ag–Cu": 3.49}, "lowest_mixture_of_other_formulas": [{"formula": "Ag3Cl5", "space_group": "C2/m", "share_of_atoms": 0.667, "formation_energy_eV_per_atom": -0.621, "structure_is_by_analogy": true}, {"formula": "CuCl2", "space_group": "C2/m", "share_of_atoms": 0.25, "formation_energy_eV_per_atom": -0.804, "structure_is_from": "the Materials Project"}, {"formula": "Cl2", "space_group": "Cmce", "share_of_atoms": 0.083, "formation_energy_eV_per_atom": -0.207, "structure_is_from": "the Materials Project"}], "energy_above_that_mixture_meV_per_atom": 8}, "structure": {"cell": {"a": 13.231, "b": 6.984, "c": 6.75, "beta": 116.14}, "sites": [["Ag", "2a", 0, 0, 0], ["Ag", "4f", 0.25, 0.25, 0.5], ["Cu", "2b", 0, 0.5, 0], ["Cl", "4i", 0.2517, 0, 0.2471], ["Cl", "4i", 0.2477, 0, 0.7532], ["Cl", "8j", -0.0051, 0.2683, 0.2336]], "relaxed_in": "r²SCAN+rVV10", "before_relaxation": {"source": "a calculated one from the Alexandria database", "space_group": "C2/m", "cell": {"a": 15.143, "b": 7.097, "c": 6.743, "beta": 113.2}, "sites": [["Ag", "2a", 0, 0, 0], ["Ag", "4f", 0.25, 0.25, 0.5], ["Cu", "2b", 0, 0.5, 0], ["Cl", "4i", 0.2407, 0, 0.2371], ["Cl", "4i", 0.248, 0, 0.7526], ["Cl", "8j", 0.0089, 0.2737, 0.2432]]}}, "notes_on_the_results": {"notes": ["DFT reaches this structure both by itself and after a learned potential has taken the relaxation's first steps. No distortion of lower symmetry was looked for, except any that an order of spins or orbitals brings, so the crystal may be unstable against one.", "Through its 6 Cl, each Ag shares edges with 4 Ag and 2 Cu. Through its 6 Cl, Cu shares edges with 6 Ag.", "The strongest bonds, judged by their lengths, form layers, and the shortest contact between those is Cl–Cl at 3.31 Å.", "In its magnetic order, a distortion shifts atoms by up to 0.01 Å, which is averaged out in the structure that is given. Before that averaging, Cu has 6 Cl (4 at 2.28, 1 at 2.99 and 1 at 3.02 Å)."]}, "run_times": {"relaxation_and_ground_state": ["The learned potential PET-MAD, first guess at the structure, which DFT may not use (12 atoms): 9 s on 4 vCPUs (AMD EPYC).", "r²SCAN+rVV10 single point, 3 runs (12 atoms): from 16 s (72 k-points, light settings) to 31 s (32 k-points, spin-polarised) on 4 vCPUs (Intel Xeon), summing to 78 s.", "r²SCAN+rVV10 single point, 26 runs (spin-polarised, light settings): from 9 s (12 atoms, 72 k-points) to 39 s (24 atoms, 32 k-points) on 16 vCPUs, summing to 9.3 min.", "r²SCAN+rVV10 relaxation, 6 runs (spin-polarised): from 13 s (12 atoms, 60 k-points, 2 steps) to 2.1 min (24 atoms, 72 k-points, 2 steps) on 16 vCPUs (Intel Xeon), summing to 6.8 min.", "r²SCAN+rVV10 single point (12 atoms, 72 k-points, spin-polarised, light settings): 34 s on 16 vCPUs (Intel Xeon).", "r²SCAN+rVV10 single point with band energies, 3 runs (24 atoms, 72 k-points, spin-polarised): from 1.7 min (bands at 15 k-points) to 3.4 min (bands at 154 k-points) on 16 vCPUs (Intel Xeon), summing to 7.5 min.", "Together these used 6.5 vCPU-hours."]}}